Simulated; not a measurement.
{"formula": "La2Pd3Si3", "space_group": "Pmmn", "property": "band gap", "method": {"name": "HSE06, without phonons or spin–orbit coupling", "program": "dft", "known_error": "In our tests HSE06 closed several narrow gaps, of up to 0.3 eV, and an optical one of 0.75 eV. A zero can also be false where the real crystal has a lower symmetry."}, "structure": {"origin_choice": 2, "cell": {"a": 4.283, "b": 4.269, "c": 17.327}, "sites": [["La", "2a", 0.25, 0.25, 0.147], ["La", "2b", 0.25, 0.75, 0.3546], ["Pd", "2a", 0.25, 0.25, 0.5022], ["Pd", "2a", 0.25, 0.25, 0.7856], ["Pd", "2b", 0.25, 0.75, 0.0027], ["Si", "2a", 0.25, 0.25, 0.9272], ["Si", "2b", 0.25, 0.75, 0.5728], ["Si", "2b", 0.25, 0.75, 0.7121]], "relaxed_in": "r²SCAN", "starting_structure": "a calculated one from the Open Quantum Materials Database"}, "values": {"band_gap_eV": 0.0}, "ground_state": {"method": "r²SCAN", "program": "dft", "energy_above_hull_meV_per_atom": 0, "band_gap_eV": 0.0, "magnetic_order": "none"}, "run_times": {"this_property": ["HSE06 single point with band energies (16 atoms, 50 k-points, bands at 14 k-points): 54 s on 16 vCPUs (AMD EPYC)."]}}